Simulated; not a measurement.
{"formula": "Sr2MnN3", "space_group": "Cmce", "property": "magnetic ordering temperature, exchange couplings and magnons", "method": {"name": "r²SCAN linear response, with a classical Monte Carlo", "program": "The DFT code and UppASD 6.0.2"}, "notes": ["The spins are turned slightly, with all the electrons free to relax, and the energy is mapped on E = −Σ J e·e over pairs of unit vectors, so a positive J favours parallel spins.", "The magnons are from linear spin-wave theory without anisotropy.", "The Curie–Weiss temperature is much rougher than an ordering temperature, and can have the wrong sign where couplings compete.", "A coupling's neighbours are the number of such pairs that an atom of its first site has, on average.", "With the same couplings, quantum spins S would have mean-field and Curie–Weiss temperatures (S + 1)/S times as large as these classical ones.", "The remaining notes are on the crystal's structure and ground state.", "r²SCAN can choose the wrong magnetic order, or give one to a crystal that really has none."], "caution": "Some of these results are doubtful; see the notes after them.", "structure": {"cell": {"a": 5.578, "b": 10.903, "c": 12.208}, "sites": [["Sr", "8f", 0, 0.0569, 0.1448], ["Sr", "8f", 0, 0.1402, 0.5777], ["Mn", "8f", 0, 0.2457, 0.3355], ["N", "8e", 0.25, 0.281, 0.25], ["N", "8f", 0, 0.089, 0.366], ["N", "8f", 0, 0.1606, 0.9507]], "relaxed_in": "r²SCAN", "starting_structure": "a guess, made by putting other elements into another crystal's structure, and relaxing or resizing it with learned potentials"}, "values": {"neel_temperature_K": 64, "mean_field_temperature_K": 158, "curie_weiss_temperature_K": -150, "model_keeps_the_order": true, "magnon_bandwidth_meV": 48, "fastest_magnon_speed_km_per_s": 21, "slowest_magnon_speed_km_per_s": 4.9, "mean_spins_with_what_they_induce_μB": {"Mn": 1.71}, "chief_couplings": [{"pair": "Mn–Mn", "distance_Å": 3.48, "neighbours": 2, "spins": "opposed", "J_meV": -18.1}, {"pair": "Mn–Mn", "distance_Å": 4.89, "neighbours": 2, "spins": "opposed", "J_meV": -1.4}, {"pair": "Mn–Mn", "distance_Å": 5.84, "neighbours": 2, "spins": "opposed", "J_meV": 0.7}, {"pair": "Mn–Mn", "distance_Å": 6.12, "neighbours": 4, "spins": "parallel", "J_meV": 0.29}, {"pair": "Mn–Mn", "distance_Å": 6.7, "neighbours": 1, "spins": "opposed", "J_meV": -1.3}]}, "ground_state": {"method": "r²SCAN", "program": "dft", "energy_above_hull_meV_per_atom": 8, "magnetic_order": "antiferromagnetic"}, "notes_on_the_results": {"notes": ["In this calculation it is an insulator.", "All of one atom's couplings add up to: Mn +40.9 meV. In such a sum each counts as positive where it favours this order. The model fades them out between 7 and 14 Å, and each sum is of the faded ones, though the chief couplings are given whole. In the model, parallel spins lie 40 meV per spin above this order, with the structure held.", "In the model this order is stable against every small turn, so no spiral, canting or other order lies lower.", "In one direction its order has next to no stiffness, since its layers or chains are hardly coupled or since couplings cancel, and a lone layer or chain of such spins never quite orders. So the Monte Carlo's figure is only an estimate: the temperature at which the order spreads across the finite sample that was simulated, or across one of its layers. Whether and where the real crystal orders would depend on its anisotropy and on quantum fluctuations, which are left out.", "The response is on a k-mesh of 108 points, with a smearing of 0.05 eV.", "For Cr, Mn, Fe and Ni, r²SCAN's couplings are usually too strong (judging by Alaei et al., arXiv:2504.15764). Classical spins order too low, which partly hides that in the temperature.", "The remaining notes are on the crystal's structure and ground state.", "The crystal's relaxation began in space group C2/c with 24 atoms in the primitive cell, and ended within 0.03 Å of the higher symmetry of space group Cmce.", "The crystal lies 8 meV per atom above another structure of this formula, one built by analogy with a form of Sr₂CrN₃, in space group P-1.", "Without a U, the gap in r²SCAN of a compound with moments on an open d shell can be several times too narrow."]}, "run_times": {"this_property": ["r²SCAN single point (24 atoms, 48 k-points, spin-polarised, light settings): 11 s on 16 vCPUs (AMD EPYC).", "r²SCAN single point with exchange couplings (24 atoms, 108 k-points, spin-polarised): 7.7 min on 16 vCPUs (Intel Xeon).", "UppASD, classical Heisenberg Monte Carlo temperature scan with the model's ground state and spin waves (4 spins and 268 couplings per cell, supercells of some thousands of spins): 2.0 min on 2 vCPUs (AMD EPYC).", "Together these used 2.2 vCPU-hours."]}}